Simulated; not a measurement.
{"formula": "ZrZn2", "space_group": "P6/mmm", "property": "relaxed structure and formation energy", "method": {"name": "r²SCAN", "program": "dft", "known_error": "On alloys and other crystals with few anions or none in our tests, it missed measured formation enthalpies by 0.05 eV per atom and volumes by 1.5% on average. Its competing phases and elements may have used any of our builds. Put on one zero, their energies agreed within 0.13 meV per atom in nine of ten, but about one magnetic run in fifty ended in another state."}, "notes": ["A learned potential took the relaxation's first steps, and DFT finished it. No distortion of lower symmetry was looked for, except any that an order of spins or orbitals brings, so the crystal may be unstable against one.", "The hull is built from a list of measured and predicted phases of these elements, in the same method. Most of those were relaxed by a learned potential and then loosely by DFT, which in a few left the potential's cell as it was.", "In our tests the cohesive energies of 22 transition metals missed by 0.4 eV per atom on average, and a compound carries its elements' errors in proportion.", "The states at the Fermi level are averaged over about 0.1 eV.", "The formation energy is relative to ω-Zr (lower in r²SCAN than its usual form) and hcp Zn."], "structure": {"cell": {"a": 4.276, "c": 3.225}, "sites": [["Zr", "1a", 0, 0, 0], ["Zn", "2d", "1/3", "2/3", 0.5]], "relaxed_in": "r²SCAN", "before_relaxation": {"source": "a calculated one from the Alexandria database", "space_group": "P6/mmm", "cell": {"a": 4.331, "c": 3.221}, "sites": [["Zr", "1a", 0, 0, 0], ["Zn", "2d", "1/3", "2/3", 0.5]]}}, "values": {"formation_energy_eV_per_atom": -0.351, "energy_above_hull_meV_per_atom": 23, "cohesive_energy_eV_per_atom": 3.23, "band_gap_eV": 0.0, "states_at_fermi_level_per_eV_per_atom": 0.69, "unenhanced_sommerfeld_coefficient_mJ_per_K2_per_mol_of_atoms": 1.63, "density_g_per_cm3": 7.22, "volume_Å3_per_atom": 17.02, "magnetic_order": "none", "dimensions_of_bonding": 3, "is_polar": false, "nearest_neighbours_Å": {"Zn–Zn": 2.47, "Zr–Zn": 2.95}, "neighbours": {"Zr": "12 Zn at 2.95 Å and 2 Zr at 3.22 Å", "Zn": "3 Zn at 2.47 Å and 6 Zr at 2.95 Å"}, "lowest_mixture_of_other_formulas": [{"formula": "ZrZn3", "space_group": "P6_3/mmc", "share_of_atoms": 0.667, "formation_energy_eV_per_atom": -0.322, "structure_is_from": "the Materials Project"}, {"formula": "ZrZn", "space_group": "Pm-3m", "share_of_atoms": 0.333, "formation_energy_eV_per_atom": -0.322, "structure_is_from": "the Materials Project"}], "energy_above_that_mixture_meV_per_atom": -29}, "measured": ["Measured on ZrZn2 (phase not stated): Sommerfeld coefficient 13.3 mJ/(K²·mol of atoms) (polycrystal, annealed sputtered material, possible ZrZn3 second phase, ac calorimetry).", "Measured on ZrZn2 (MgCu2 type, Fd-3m): Sommerfeld coefficient 12.7 mJ/(K²·mol of atoms) (low-temperature heat capacity).", "Measured on ZrZn2 (cubic Laves phase (MgCu2 type), Fd-3m): Sommerfeld coefficient 12.7 mJ/(K²·mol of atoms) (zero field, heat-pulse calorimetry).", "Measured on ZrZn2 (phase not stated): band gap 0 eV (a metal, no gap).", "Measured on ZrZn2 (Fd-3m): band gap 0 eV (a metal, no gap).", "Measured on ZrZn2 (cubic Laves, MgCu2 type, Fd-3m): band gap 0 eV (a metal, no gap).", "Measured on ZrZn2 (cubic, Fd-3m): density 7.16 g/cm³.", "Measured on ZrZn2 (Fd-3m): formation enthalpy -148 kJ/mol, or -0.512 eV/atom (298 K).", "Measured on ZrZn2 (Fd-3m): formation enthalpy -148 kJ/mol (298 K).", "Measured on ZrZn2 (Fd-3m): formation enthalpy -0.512 eV/atom (298 K).", "Measured on ZrZn2 (Fd-3m): volume 16.86 Å³/atom (diffraction)."], "notes_on_the_results": {"notes": ["The crystal lies 23 meV per atom above another structure of this formula, a measured one (COD 1540924) in space group Fd-3m. That structure has a formation energy of −0.374 eV per atom and 16.6 Å³ per atom, and is listed with 6 atoms in its primitive cell. On its own mesh of k-points, that structure's gap is zero in r²SCAN.", "The relaxed crystal is itself among the listed phases, one built by analogy with a form of ZrBe₂.", "No lower state came from starting with parallel or opposed spins."]}, "run_times": {"relaxation_and_ground_state": ["The learned potential PET-MAD, first guess at the structure, which DFT may not use (3 atoms): 13 s on 4 vCPUs (AMD EPYC).", "r²SCAN single point, 12 runs: from 2 s (3 atoms, 768 k-points, light settings) to 16 s (6 atoms, 352 k-points, spin-polarised, light settings) on 4 vCPUs, summing to 1.7 min.", "r²SCAN relaxation (3 atoms, 972 k-points, 4 steps): 11 s on 4 vCPUs (Intel Xeon).", "r²SCAN relaxation (3 atoms, 5,376 k-points, 4 steps): 7 s on 16 vCPUs (Intel Xeon).", "r²SCAN single point with band energies (3 atoms, 972 k-points, bands at 309 k-points): 6 s on 4 vCPUs (Intel Xeon).", "Together these used 11 vCPU-minutes."]}}